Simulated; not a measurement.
{"formula": "Sc6RuPd5", "space_group": "Cmmm", "property": "Bader charges", "method": {"name": "r²SCAN, with Bader's analysis of the density", "program": "our DFT code", "known_error": "In our tests on over 100 crystals, our DFT code's and VASP's mean charges of an element differed by 0.01 e in the median, and by about 0.3 e at most, in perchlorates, where our DFT code's match a calculation with all the electrons."}, "notes": ["A Bader charge is not an oxidation state: in a salt it's usually smaller, and in an alloy it also counts how the atoms share the space.", "Our own script averages the atoms' charges, and gives any maximum of the density on a bond between two like atoms of a non-metal or metalloid to those atoms.", "Electrons between the atoms, as in an electride, count as an atom's unless the density has a maximum there."], "structure": {"cell": {"a": 4.639, "b": 13.903, "c": 6.533}, "sites": [["Sc", "4k", 0, 0, 0.2438], ["Sc", "8n", 0, 0.3363, 0.2471], ["Ru", "2b", 0.5, 0, 0], ["Pd", "2c", 0.5, 0, 0.5], ["Pd", "4i", 0, 0.1672, 0], ["Pd", "4j", 0, 0.1681, 0.5]], "relaxed_in": "r²SCAN", "starting_structure": "a calculated one from the Alexandria database"}, "values": {"mean_charges_e": {"Sc": 1.58, "Ru": -1.78, "Pd": -1.54}, "mean_basin_volumes_Å3": {"Sc": 10.7, "Ru": 25.2, "Pd": 24.2}}, "ground_state": {"method": "r²SCAN", "program": "our DFT code", "energy_above_hull_meV_per_atom": 11, "magnetic_order": "none"}, "run_times": {"this_property": ["Our DFT code, r²SCAN single point with Bader charges (12 atoms, 432 k-points): 18 s on 16 vCPUs (AMD EPYC)."]}}